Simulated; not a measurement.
{"formula": "YNbRh2Sb2", "space_group": "Pmn2_1", "property": "electric field gradients and quadrupole couplings", "method": {"name": "r²SCAN", "program": "dft", "known_error": "In our tests on 74 crystals, 83 quadrupole couplings of various elements lay typically 10% from the measured ones, and within 25% four times in five, though small ones can be far off."}, "notes": ["The gradients are for atoms at rest. Vzz is the tensor's principal value of largest size. A coupling is the size of eQVzz/h, for the isotope's tabulated quadrupole moment Q (Stone, IAEA, INDC(NDS)-0833, 2021). A site's number counts its element's sites in the structure's order.", "Spin–orbit coupling is left out, which can move the gradients at and beside Sb. In our tests it moved some heavy elements' by next to nothing, and Bi's in Bi₂Se₃ by over half."], "caution": "Some of these results are doubtful; see the notes after them.", "structure": {"cell": {"a": 4.476, "b": 8.972, "c": 6.337}, "sites": [["Y", "2a", 0, 0.1236, 0], ["Nb", "2a", 0, 0.6208, 0.0142], ["Rh", "2a", 0, 0.3905, 0.2737], ["Rh", "2a", 0, 0.849, 0.2341], ["Sb", "2a", 0, 0.13, 0.4957], ["Sb", "2a", 0, 0.624, 0.523]], "relaxed_in": "r²SCAN", "starting_structure": "a calculated one from the Open Quantum Materials Database"}, "values": {"sites": {"Y": {"Vzz_1e21_V_per_m2": -1.97, "asymmetry": 0.52}, "Nb": {"Vzz_1e21_V_per_m2": 1.13, "asymmetry": 0.47, "isotope": "93Nb", "quadrupole_coupling_size_MHz": 8.72, "highest_NQR_line_MHz": 1.43}, "Rh1": {"Vzz_1e21_V_per_m2": -3.98, "asymmetry": 0.29}, "Rh2": {"Vzz_1e21_V_per_m2": 12.1, "asymmetry": 0.24}, "Sb1": {"Vzz_1e21_V_per_m2": 5.28, "asymmetry": 0.95, "Vzz_axis": "along b", "isotope": "121Sb", "quadrupole_coupling_size_MHz": 69.3, "highest_NQR_line_MHz": 18.5}, "Sb2": {"Vzz_1e21_V_per_m2": -4.23, "asymmetry": 0.8, "Vzz_axis": "at 45° to its shortest bond (to Rh)", "isotope": "121Sb", "quadrupole_coupling_size_MHz": 55.5, "highest_NQR_line_MHz": 15.2}}}, "ground_state": {"method": "r²SCAN", "program": "dft", "energy_above_hull_meV_per_atom": 0, "magnetic_order": "none"}, "notes_on_the_results": {"notes": ["By Löwdin's projections, Sb1's p orbital along the axis of Vzz holds 1.22 electrons, and the two across it 1.23 each on average; Sb2's p orbital along the axis of Vzz holds 1.21 electrons, and the two across it 1.19 each on average. These counts move charge from anions to cations, so they compare only between sites with like neighbours, and to about 0.03 electron. In our tests an imbalance of under 0.2 electron followed the gradient poorly.", "Where the asymmetry is near 1, Vzz's sign and axis say little.", "The remaining notes are on the crystal's structure and ground state.", "Without spin–orbit coupling, a narrow gap in r²SCAN of a compound of Sb, Te, Hg or Tl can be too wide as well as too narrow."]}, "run_times": {"this_property": ["r²SCAN single point with electric field gradients (12 atoms, 144 k-points): 32 s on 4 vCPUs (AMD EPYC).", "r²SCAN single point (12 atoms, 144 k-points): 41 s on 4 vCPUs (AMD EPYC).", "Together these used 4.9 vCPU-minutes."]}}